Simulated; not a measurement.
{"formula": "AgMnO2", "space_group": "C2/m", "property": "dielectric response", "method": {"name": "r²SCAN+U (U = 1.7 eV on Mn) finite displacements for the vibrations and the Born charges, by forces and Berry phases, and HSE06 perturbation theory for the electronic permittivity, at 0 K, in its magnetic order and averaged over that order's domains", "program": "dft", "known_error": "In our tests of this method on magnetic insulators in which HSE06 gave a value, most of them with a U, the electronic permittivity was typically 5% from the measured one (12 crystals, whose mean errors reached 10%), and the static one typically 7% (15, many measured at room temperature, whose mean errors reached 21%)."}, "notes": ["Perturbation theory here doesn't take r²SCAN with spin, so the electronic permittivity is HSE06's, on the same structure.", "The indices and the reflectance, at normal incidence, hold well below the gap and above the vibrations, and the polarisability is by Clausius and Mossotti's relation. A single permittivity is a mean over directions, and the single index and the reflectance follow from the mean electronic permittivity. The principal indices are listed lowest first, and the birefringence is their spread.", "Tensors have x along a and y in the plane of a and b, and a Born tensor is that of the atom at its site's listed position, with a row for each direction of the field.", "The listed frequencies are harmonic, at Γ and transverse, with each degenerate set given once. Stability away from Γ wasn't calculated.", "The remaining notes are on the crystal's structure and ground state.", "In our tests on oxides, the gap in r²SCAN with a U missed measured ones by 0.5 eV on average, and was about as often too wide as too narrow.", "r²SCAN+U can choose the wrong magnetic order, or give one to a crystal that really has none."], "caution": "Some of these results are doubtful; see the notes after them.", "values": {"static_permittivity": 9.86, "electronic_permittivity": 5.83, "ionic_permittivity": 4.03, "refractive_index": 2.42, "principal_refractive_indices": [2.247, 2.382, 2.604], "birefringence": 0.357, "reflectance_below_the_gap": 0.172, "electronic_polarisability_Å3_per_formula_unit": 7.43, "static_permittivity_tensor": [[10.2, 0, 0.04], [0, 12.1, 0], [0.04, 0, 7.26]], "electronic_permittivity_tensor": [[5.3, 0, -0.31], [0, 6.78, 0], [-0.31, 0, 5.42]], "born_charges_e": [{"site": "Ag", "mean": 1.07, "tensor": [[0.61, 0, -0.07], [0, 0.68, 0], [-0.03, 0, 1.93]]}, {"site": "Mn", "mean": 3.11, "tensor": [[2.67, 0, 0.13], [0, 4.64, 0], [-0.43, 0, 2.02]]}, {"site": "O", "mean": -2.09, "tensor": [[-1.64, 0, -0.03], [0, -2.66, 0], [0.23, 0, -1.98]]}], "infrared_active_frequencies_cm-1": [82, 92, 253, 359, 493, 622], "permittivity_that_each_adds": [0.08, 0.06, 0.99, 0.67, 1.71, 0.52], "other_optical_frequencies_cm-1": [307, 384, 635], "highest_polar_longitudinal_frequency_cm-1": 703}, "structure": {"cell": {"a": 5.595, "b": 2.901, "c": 6.348, "beta": 101.94}, "sites": [["Ag", "2a", 0, 0, 0], ["Mn", "2d", 0, 0.5, 0.5], ["O", "4i", 0.099, 0, 0.3353]], "relaxed_in": "r²SCAN+U (U = 1.7 eV on Mn)", "starting_structure": "a calculated one from the Materials Cloud three-dimensional crystals database, as copied in the data set Massive Atomic Diversity"}, "ground_state": {"method": "r²SCAN+U", "program": "dft", "energy_above_hull_meV_per_atom": 0, "magnetic_order": "antiferromagnetic"}, "notes_on_the_results": {"notes": ["Of the 4.03 that the ions add to the mean permittivity, 1.71 comes from the vibration at 493 cm⁻¹ (kinetic energy 67% O and 33% Mn), 0.99 from that at 253 cm⁻¹ (52% Mn, 27% O and 21% Ag) and 0.67 from that at 359 cm⁻¹ (50% O, 28% Mn and 22% Ag). The polar vibrations' mean frequency, weighted by what each adds and taken over inverse squares, is 333 cm⁻¹. That leaves out those under 92 cm⁻¹, which together add only 0.08.", "The lowest optical vibration's kinetic energy is 44% Ag, 41% Mn and 15% O, and the highest one's 100% O.", "Where the gap without exact exchange is narrow or closed, as it is here, HSE06's electronic permittivity can be far off.", "The structure's symmetry forbids piezoelectricity.", "For comparison, the crystal was relaxed again and calculated wholly in PBEsol, with a U of 3.9 eV on Mn. Its volume there is 0.9% smaller. That gives a mean electronic permittivity of 8.23 and a static one of 12.0, with the lowest vibration at 87 cm⁻¹. That relaxation, and any run in PBEsol with phonons or Berry phases, count in this record's times, but not in its values.", "The remaining notes are on the crystal's structure and ground state.", "In its magnetic order, a distortion strains the crystal by up to 0.3%, which is averaged out in the structure that is given."]}, "run_times": {"this_property": ["r²SCAN+U finite-difference Γ-point phonons with their ground state (8 atoms, 216 k-points, spin-polarised): 7.4 min on 16 vCPUs (AMD EPYC).", "r²SCAN+U single point with Berry-phase polarisation, 13 runs (8 atoms, 504 k-points, spin-polarised): 48 s to 1.8 min each on 16 vCPUs, summing to 18 min.", "HSE06 single point (8 atoms, 84 k-points, spin-polarised): 2.9 min on 16 vCPUs (AMD EPYC).", "HSE06 DFPT permittivity and Born charges with their ground state (8 atoms, 84 k-points, spin-polarised): 10 min on 16 vCPUs (AMD EPYC).", "PBEsol+U single point, 4 runs (8 atoms, spin-polarised): from 9 s (60 k-points, light settings) to 14 s (84 k-points) on 4 vCPUs (AMD EPYC), summing to 47 s.", "PBEsol+U single point, 2 runs (8 atoms, spin-polarised): 16 s (400 k-points) and 22 s (480 k-points) on 16 vCPUs (AMD EPYC).", "PBEsol+U search for the lowest filling of the orbitals, 2 runs (8 atoms, 30 k-points, spin-polarised, light settings): 5 s each on 4 vCPUs (AMD EPYC).", "PBEsol+U relaxation, 2 runs (8 atoms, spin-polarised): 14 s (84 k-points, 6 steps) and 16 s (192 k-points, 2 steps) on 16 vCPUs (AMD EPYC).", "PBEsol+U single point with band energies, 3 runs (8 atoms, 400 k-points, spin-polarised): from 10 s (bands at 82 k-points) to 21 s (bands at 646 k-points) on 16 vCPUs (AMD EPYC), summing to 43 s.", "PBEsol+U DFPT Γ-point phonons, permittivity and Born charges with their ground state (8 atoms, 216 k-points, 240-point k-mesh for the field's response in a reduced basis, 1,344-point k-mesh for the sum of the electric susceptibility, spin-polarised): 5.4 min on 16 vCPUs (AMD EPYC).", "Together these used 12 vCPU-hours."]}}